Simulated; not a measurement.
{"formula": "K3NaNp2Se6", "space_group": "C2/m", "property": "effective masses", "method": {"name": "r²SCAN+rVV10 without spin–orbit coupling or phonons, as the bare bands' conductivity masses, averaged over each edge's carriers at 300 K", "program": "The DFT code and BoltzTraP2 26.3.1"}, "notes": ["A carrier's mass is the harmonic mean over directions.", "The distance to the next band is the least at one k-point, among the states within 0.1 eV of the edge.", "The masses are averaged over magnetic domains.", "The moments are held in their order, which a real crystal may have lost at 300 K. Another order, even of nearly the same energy, can halve or double a heavy mass.", "Values are capped at 50 mₑ. A heavier mass is only rough, and the interpolation's noise can make it far too light.", "In reality an actinide's 5f bands are much changed by spin–orbit coupling and by correlation, which are left out, so the figures for any edge that is made of them are only a rough guide.", "The remaining notes are on the crystal's structure and ground state.", "A partly filled 5f shell has several states in r²SCAN, and a calculation can end in one that is up to 0.1 eV per atom above the lowest, with another gap and another ranking of the magnetic orders.", "The ground state's moments on neptunium are the spins alone, without the orbital moments that spin–orbit coupling brings. The real moments on neptunium, and their order, may be quite different, or they may vanish.", "r²SCAN puts the filled 5f levels of neptunium too high and the empty ones too low, so the real gap may be much wider than r²SCAN's.", "With spin–orbit coupling a gap in r²SCAN+rVV10 is usually too narrow, so it needn't be nearer the real one than the gap without.", "r²SCAN+rVV10 can choose the wrong magnetic order, or give one to a crystal that really has none."], "caution": "Some of these results are doubtful; see the notes after them.", "structure": {"cell": {"a": 7.355, "b": 12.734, "c": 7.889, "beta": 108.02}, "sites": [["K", "2a", 0, 0, 0], ["K", "4g", 0, 0.3424, 0], ["Na", "2d", 0, 0.5, 0.5], ["Np", "4h", 0, 0.1675, 0.5], ["Se", "4i", 0.2148, 0, 0.7053], ["Se", "8j", 0.2479, 0.3222, 0.7095]], "relaxed_in": "r²SCAN+rVV10", "starting_structure": "a calculated one from the Alexandria database"}, "values": {"electron_mass_mₑ": "over 50", "electron_masses_by_direction_mₑ": {"along b": "over 50", "at 2° from a": "over 50", "at 2° from the normal to the ab plane": "over 50"}, "electron_density_of_states_mass_mₑ": 16, "effective_density_of_conduction_states_at_300_K_per_cm3": 1.6e+21, "distance_to_the_next_conduction_band_of_its_spin_eV": 0.08, "hole_mass_mₑ": 8.4, "hole_masses_by_direction_mₑ": {"along b": 6.3, "at 13° from the normal to the bc plane": 7.5, "at 13° from c": 15}, "hole_density_of_states_mass_mₑ": 4.2, "effective_density_of_valence_states_at_300_K_per_cm3": 2.2e+20, "distance_to_the_next_valence_band_of_its_spin_eV": 0.08}, "ground_state": {"method": "r²SCAN+rVV10", "program": "dft", "energy_above_hull_meV_per_atom": 0, "magnetic_order": "antiferromagnetic"}, "notes_on_the_results": {"notes": ["Electrons: 60 mₑ along b, 94 at 2° from a and 940 at 2° from the normal to the ab plane, with a harmonic mean of 110. Their density-of-states mass, with all bands and valleys, is 16.2 mₑ. At the edge's own wavevector, the next band of its spin lies 0.11 eV higher. Among the states within 0.1 eV of the edge, that vertical distance falls to about 0.08 eV.", "The gap of these bands, 1.14 eV, is well under HSE06's, 2.33, so their edges may be other states than the real ones, or have other shapes.", "The magnetic cell is twice as large as the crystal's primitive cell. That folds the bands, so the next band can be the same one, brought from another wavevector.", "The remaining notes are on the crystal's structure and ground state.", "The ground state's band edges weren't searched for again with spin–orbit coupling, so its gap with that may be too wide."], "on_the_method": {"known_error": "We have no test on magnets or on bands as narrow as its electrons' and holes', whose masses depend strongly on the functional, and whose real carriers often hop as small polarons."}}, "run_times": {"this_property": ["r²SCAN+rVV10 single point with band energies, with its SCF unconverged, 4 runs (24 atoms, 60 k-points, spin-polarised): from 12 min (bands at 117 k-points) to 19 min (bands at 320 k-points) on 16 vCPUs (Intel Xeon), summing to 62 min.", "r²SCAN+rVV10 single point with band energies, 4 runs (24 atoms, 60 k-points, spin-polarised): from 4.6 min (bands at 46 k-points) to 24 min (bands at 117 k-points) on 32 vCPUs, summing to 67 min.", "BoltzTraP2, band interpolation and Boltzmann transport (24 atoms, 24 bands, 123 irreducible k-points): 4 s on 4 vCPUs (AMD EPYC).", "Together these used 52 vCPU-hours."]}}